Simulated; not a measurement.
{"formula": "Cs2CdPH", "space_group": "P2_1/m", "property": "spin–orbit splittings at the band edges", "method": {"name": "r²SCAN with spin–orbit coupling", "program": "dft", "known_error": "In our tests on 11 semiconductors with no atom heavier than tellurium, r²SCAN's split-off energies were typically 5% under the measured ones (in Carrier and Wei, arXiv:cond-mat/0403409), while its gaps are usually too narrow, and its spin splittings have had only one test against measurement (Sakano et al., arXiv:1205.3005)."}, "notes": ["The bands, and so the gap, were made self-consistent with spin–orbit coupling, with no atom moved.", "The crystal has an inversion, which with time reversal keeps every level twofold, so no band's spins are split.", "Coordinates of k are in the reciprocal axes of the conventional cell.", "The remaining notes are on the crystal's structure and ground state.", "The gap in r²SCAN+rVV10 is typically 20 to 30% too narrow, by our tests."], "values": {"r²SCAN_gap_without_the_coupling_eV": 1.91, "r²SCAN_gap_with_the_coupling_eV": 1.91, "valence_top_at": "near k = (0.46, 0.42, 0.08)", "conduction_bottom_at": "near k = (0.5, 0.46, −0.5)", "valence_spin_splitting_meV": 0, "valence_spin_splitting_coefficient_α_eV_Å": 0, "conduction_spin_splitting_meV": 0, "conduction_spin_splitting_coefficient_α_eV_Å": 0}, "structure": {"cell": {"a": 7.664, "b": 4.372, "c": 10.094, "beta": 109.47}, "sites": [["Cs", "2e", 0.1685, 0.25, 0.4034], ["Cs", "2e", 0.2168, 0.25, 0.9465], ["Cd", "2e", 0.5347, 0.25, 0.7448], ["P", "2e", 0.6374, 0.25, 0.289], ["H", "2e", 0.7953, 0.25, 0.8182]], "relaxed_in": "r²SCAN+rVV10", "starting_structure": "a calculated one from the Alexandria database"}, "ground_state": {"method": "r²SCAN+rVV10", "program": "dft", "energy_above_hull_meV_per_atom": 32, "magnetic_order": "none"}, "notes_on_the_results": {"notes": ["Without the coupling, neither edge is a threefold level that lies clear of the other bands, so no split-off energy is given."]}, "run_times": {"this_property": ["r²SCAN single point, 2 runs (10 atoms): 8 s (36 k-points) and 23 s (120 k-points) on 4 vCPUs (Intel Xeon).", "r²SCAN single point with band energies (10 atoms, 36 k-points, bands at 76 k-points): 11 s on 16 vCPUs (Intel Xeon).", "r²SCAN single point with band energies, 3 runs (10 atoms, 36 k-points): from 8 s (bands at 10 k-points) to 22 s (bands at 40 k-points) on 4 vCPUs (Intel Xeon), summing to 49 s.", "r²SCAN+SOC single point with band energies (10 atoms, 36 k-points, with a search for the band edges over many further k-points): 15 s on 16 vCPUs (Intel Xeon).", "Together these used 12 vCPU-minutes."]}}